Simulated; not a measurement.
{"formula": "Ca3Mn(SO4)2(OH)6·3H2O", "space_group": "P6_3/mmc", "property": "Bader charges", "method": {"name": "r²SCAN+U (U = 1.7 eV on Mn), with Bader's analysis of the density", "program": "our DFT code", "known_error": "In our tests on over 100 crystals, our DFT code's and VASP's mean charges of an element differed by 0.01 e in the median, and by about 0.3 e at most, in perchlorates, where our DFT code's match a calculation with all the electrons."}, "notes": ["Sites are numbered by element in the order of the structure's list, and are given only where an element's atoms differ by 0.05 e or more.", "A Bader charge is not an oxidation state: in a salt it's usually smaller, and in an alloy it also counts how the atoms share the space.", "Our own script averages the atoms' charges, and gives any maximum of the density on a bond between two like atoms of a non-metal or metalloid to those atoms.", "The remaining notes are on the crystal's structure and ground state.", "The crystal's relaxation began in space group P-62c with 70 atoms in the primitive cell, and ended within 0.03 Å of the higher symmetry of space group P6_3/mmc.", "In our tests on oxides, the gap in r²SCAN with a U missed measured ones by 0.5 eV on average, and was about as often too wide as too narrow.", "r²SCAN+U can choose the wrong magnetic order, or give one to a crystal that really has none."], "caution": "The crystal's structure or ground state is in some doubt; see the notes after the results.", "values": {"mean_charges_e": {"Ca": 1.68, "Mn": 2.05, "H": 0.62, "S": 4.11, "O": -1.34}, "charges_of_unlike_sites_e": {"O1": -1.43, "O2": -1.25, "O3": -1.24, "O4": -1.45}, "mean_basin_volumes_Å3": {"Ca": 11.8, "Mn": 6.7, "H": 1.9, "S": 3.5, "O": 15.6}}, "structure": {"cell": {"a": 8.484, "c": 10.794}, "sites": [["Ca", "6h", 0.1514, 0.3028, 0.25], ["Mn", "2a", 0, 0, 0], ["H", "12k", 0.156, 0.312, 0.5584], ["H", "12k", 0.4495, 0.899, 0.6808], ["S", "4f", "1/3", "2/3", 0.025], ["O", "4f", "1/3", "2/3", 0.6125], ["O", "6h", 0.5076, 0.0152, 0.25], ["O", "12k", 0.1017, 0.2034, 0.6105], ["O", "12k", 0.2381, 0.4762, 0.0683]], "relaxed_in": "r²SCAN+U (U = 1.7 eV on Mn)", "starting_structure": "a measured one from the Crystallography Open Database"}, "ground_state": {"method": "r²SCAN+U", "program": "our DFT code", "energy_above_hull_meV_per_atom": 0, "magnetic_order": "antiferromagnetic", "kind_of_order_is_decided_in_this_method": false}, "notes_on_the_results": {"notes": ["The remaining notes are on the crystal's structure and ground state.", "The magnetic order is undecided, since the lowest states are too close to rank with confidence.", "The gap depends on the order: in r²SCAN+U and on the same k-points, another state, with a net moment of 3.0 μB per formula unit, has a gap that is 0.18 eV narrower."]}, "run_times": {"this_property": ["Our DFT code, r²SCAN+U single point with Bader charges (70 atoms, 100 k-points, spin-polarised): 99 s on 16 vCPUs (AMD EPYC)."]}}